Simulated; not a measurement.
{"fragment": "RhCl(PF3)", "formula": "RhPClF3", "covered_by": "I*, 4 in the cell, or 4.0 a nm²", "face": "Rh(111)", "about": "Part of a network of reactions for the thermal atomic layer deposition of Rh on itself. The slab was cut from the crystal at rev-vdW-DF2's lattice (a = 3.811 Å), and is 6.6 Å thick, with its lowest 50% of atoms held. In rev-vdW-DF2's tests of this slab with Cl, CO and an adatom, a finer k-mesh than the energies' moved an energy of adsorption by up to 0.01 eV (0.6%), a wider cell (where the site was the same) by 0.04 eV (2.1%), and more held layers by 0.06 eV (3.0%), where the percentages are of those energies' mean size. The clean slab has no moment in rev-vdW-DF2, but r²SCAN+rVV10 has a magnetic state that is 3 meV an atom lower, which isn't used.", "method": "Plane-wave PAW DFT in our DFT code. rev-vdW-DF2 made the structures and vibrations, from starts that learned potentials proposed, and r²SCAN+rVV10, optB88-vdW and RPBE are single points on those structures. optB88-vdW is close kin to rev-vdW-DF2, so their agreement shows little. RPBE has no dispersion, so it binds large fragments too weakly, to the slab and to each other. A star marks what is adsorbed. Energies are electronic, with no zero-point energy unless they say so. PET-MAD ran with D3 dispersion. The slab is Rh64, with its lowest 32 atoms held, in a cell of 1.01 nm² by 25 Å, with a dipole correction. Its k-mesh is 2×2 shifted for structures and 3×3 shifted for energies, which are extrapolated from a Gaussian smearing of 0.2 eV. Each energy had a search for lower electronic states. rev-vdW-DF2's also tested for a magnet, and the other methods have spin only where it found one. In a bond or a structure the slab's atoms are marked (s) and the layer's (l), and z is from the slab's highest atom under the layer alone. Atoms count as bonded within 1.22 times the sum of their covalent radii plus 0.1 Å, and hollows of different stacking aren't told apart. Wavenumbers are with the slab held still, so by the reduced mass the stretch of a bond to one of its atoms is too low, by up to about half where that atom is much the lighter. The layer is held still too, so the stretch of a heavy atom's bond to one of its light atoms can be several times too low. The layer's copies are spectators, and whatever the equation names is added to them. Every structure has that same count, which stay whole on the slab but are arranged anew, and its energy is taken against the layer alone, as its own search arranged it, which needn't be the lowest way. What is added can squeeze the spectators into the rest of a small cell, which can cost more than on a wide face at this coverage. Only a metal atom that is added, bare or in a complex, may bond to spectators, and not if one of its ligands is their like. Any other bond to one counts as another species, and so as another step. Whether such a layer would form, or last at a process's temperature, isn't tested here.", "the_layer_alone_in_rev-vdW-DF2": {"copies_by_their_bonds": {"I to 3 Rh": 4}}, "known_errors": ["Against 9 binding energies of H, O and small molecules on Ru, Rh and Ir, derived from measurements, the mean absolute error was 0.33 eV (29% of the mean size) in rev-vdW-DF2, 0.49 (43%) in r²SCAN+rVV10, 0.33 (29%) in optB88-vdW and 0.29 (25%) in RPBE. In rev-vdW-DF2, all of them were too strong. RPBE's error is mostly that of NH₃ and two alkanes, which it binds too weakly or not at all. In rev-vdW-DF2, 7 differences between them of over 0.2 eV (0.61 on average) were 25% off, and 100% had the right sign. So rev-vdW-DF2 missed our pass mark (0.2 eV and 25%, with differences under 50% off and 85% right in sign). Trends between faces are barely tested. No measured case had a halogen, a precursor or a large ligand, or was on Mo or a compound.", "In all 26 whole reactions that were checked against tabulated enthalpies (of metal halides, carbonyls and RuO₄), all four methods put the way from the gaseous precursor to the film too far uphill, by a mean 1.6 to 1.9 eV a molecule (47% to 57% of the mean size). Their spread doesn't show this error, and how it's shared among the steps is unknown.", "That check is of clean faces. Among spectators only two values were checked, water's binding among O on Ru and CO's barrier to burning among O on Rh (with 0.44 of a layer, against the measured 0.5), and the mean absolute error was 0.18 eV (20% of the mean size) in rev-vdW-DF2, 0.33 (37%) in r²SCAN+rVV10, 0.18 (21%) in optB88-vdW and 0.27 (30%) in RPBE. These are too few for a pass.", "A lower arrangement may exist. A fragment that is no step's reactant has seldom had such a start.", "Of 161 random states and tops on covered faces, a search twice as long from another seed found one lower by over 0.1 eV for 29 (18%), by 1.12 eV at most, and only a higher one for 25. It found one for 1 of the 2 that had none.", "In 14 random cases with no spin in the narrower cells, VASP's r²SCAN+rVV10 gave the saddles' heights over their two ends within 0.008 eV of this program's on average (1.0% of their mean size), and 0.04 eV at worst."], "search": "The learned potential PET-MAD relaxed 56 starts, and then 32 changes to the lowest. Some were set aside, as it broke up (3 starts). Another learned potential relaxed the lowest again. DFT relaxed 4 of the proposed structures.", "reaction": "Rh(solid) + HCl(g) + 3 HF(g) + PH3(g) → RhCl(PF3)* + 3.5 H2(g)", "its_energy_eV": {"covered": {"rev-vdW-DF2": -2.91, "r²SCAN+rVV10": -3.3, "optB88-vdW": -3.19, "RPBE": -1.38, "range": "1.92 eV, 71% of their mean size (0.39 eV without RPBE)", "signs": "agree"}, "clean": {"rev-vdW-DF2": -3.21, "r²SCAN+rVV10": -3.85, "optB88-vdW": -3.43, "RPBE": -1.84}}, "rise_from_the_clean_face_eV": {"rev-vdW-DF2": 0.3, "r²SCAN+rVV10": 0.56, "optB88-vdW": 0.24, "RPBE": 0.46, "range": "0.32 eV, 82% of their mean size (0.32 eV without RPBE)", "signs": "agree"}, "in_rev-vdW-DF2": {"bonded": "Rh to 3 Rh; Cl to 1 Rh; Rh to a spectator's I", "bonded_on_the_clean_face": "Rh to 3 Rh; Cl to 1 Rh; P to 1 Rh", "bonds_to_the_slab_Å": {"Rh1–Rh(s)": [2.55, 2.63, 2.67], "Cl2–Rh(s)": [2.39]}, "own_bonds_Å": {"Rh1–Cl2": 2.45, "Rh1–P4": 2.15, "F3–P4": 1.59, "P4–F5": 1.59, "P4–F6": 1.59}, "bader_charge_e": -0.4, "bader_charges_e": {"Rh1": 0.06, "Cl2": -0.42, "F3": -0.81, "P4": 2.37, "F5": -0.79, "F6": -0.8}, "work_function_eV": {"the_layer_alone": 4.45, "with_it": 5.1}, "wavenumbers_cm-1": "26 50 51 74 103 109 123 188 202 203 227 276 343 352 491 779 787 799", "to_the_nearest_spectators_Å": ["Rh1–I(l) 2.73", "Cl2–I(l) 3.56", "P4–I(l) 4.01"], "structure_Å": "Rh1 0.00 0.00 2.06; Cl2 2.10 1.20 2.41; F3 -2.70 -0.12 3.90; P4 -1.22 0.46 3.77; F5 -0.72 -0.02 5.20; F6 -1.55 1.96 4.18; Rh(s) -1.59 -0.74 0.04; Rh(s) 1.11 -0.75 -0.11; Rh(s) -0.28 1.60 -0.01; Rh(s) 2.43 1.56 0.07; I(l) 0.93 -2.55 2.29; I(l) 2.46 4.74 2.17; I(l) -4.33 2.42 2.16"}, "run_times": ["a search for a fragment's layers with the learned potential PET-MAD (74 atoms): 710 s on 16 vCPUs (AMD EPYC).", "anneals by molecular dynamics, and relaxations with a learned potential, and not DFT (68 atoms): 116 s on one shared H100.", "relaxations with a learned potential, and not DFT, 2 runs (68 to 74 atoms): 1 s each on one shared H100.", "rev-vdW-DF2 relaxation of a slab in our DFT code, 8 runs (68 to 74 atoms): 39 to 474 s each on 16 vCPUs (AMD EPYC, Intel Xeon).", "rev-vdW-DF2 single point on a slab in our DFT code, with a search for lower electronic states, 4 runs (68 to 74 atoms): 23 to 354 s each on 16 vCPUs (AMD EPYC).", "a search for a fragment's poses with the learned potential PET-MAD (70 atoms): 612 s on 16 vCPUs (AMD EPYC).", "a search for a fragment's poses among spectators with the learned potential PET-MAD (74 atoms): 269 s on 16 vCPUs (AMD EPYC).", "r²SCAN+rVV10 single point on a slab in our DFT code, with a search for lower electronic states, 2 runs (68 to 74 atoms): 191 to 194 s each on 16 vCPUs (AMD EPYC).", "optB88-vdW single point on a slab in our DFT code, with a search for lower electronic states, 2 runs (68 to 74 atoms): 41 to 69 s each on 16 vCPUs (AMD EPYC).", "RPBE single point on a slab in our DFT code, with a search for lower electronic states, 2 runs (68 to 74 atoms): 47 to 114 s each on 16 vCPUs (AMD EPYC, Intel Xeon).", "rev-vdW-DF2 force constants of an adsorbate by finite differences in our DFT code (74 atoms): 752 s on 16 vCPUs (AMD EPYC)."]}